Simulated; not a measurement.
{"formula": "Cu2ZnSiS4", "space_group": "Pc", "property": "dielectric response", "method": {"name": "r²SCAN perturbation theory, at 0 K", "program": "dft", "known_error": "In our tests against measurements, in r²SCAN, electronic permittivities over 5, in transition metals' compounds, were typically 16% too high (12 crystals), and static ones under 20 in those compounds were 13% off (10, mostly measured at room temperature)."}, "notes": ["Our six compounds of Cu had electronic permittivities 15 to 38% too high.", "The indices and the reflectance, at normal incidence, hold well below the gap and above the vibrations, and the polarisability is by Clausius and Mossotti's relation. A single permittivity is a mean over directions, and the single index and the reflectance follow from the mean electronic permittivity. The principal indices are listed lowest first, and the birefringence is their spread.", "Tensors have x along a and y in the plane of a and b, and a Born tensor is that of the atom at its site's listed position, with a row for each direction of the field. An element's sites are numbered in the structure's order.", "The listed frequencies are harmonic, at Γ and transverse, with each degenerate set given once. Stability away from Γ wasn't calculated.", "The static permittivity is for a cell that keeps its shape, so it leaves out any part from a piezoelectric strain.", "The remaining notes are on the crystal's structure and ground state.", "r²SCAN puts Cu's and Ag's filled d levels too high, so such a compound's gap is typically 0.6 to 1.1 eV too narrow, and can close."], "values": {"static_permittivity": 8.75, "electronic_permittivity": 6.74, "ionic_permittivity": 2.01, "refractive_index": 2.6, "principal_refractive_indices": [2.578, 2.582, 2.63], "birefringence": 0.052, "reflectance_below_the_gap": 0.197, "electronic_polarisability_Å3_per_formula_unit": 22.5, "static_permittivity_tensor": [[8.98, 0, -0.06], [0, 8.74, 0], [-0.06, 0, 8.53]], "electronic_permittivity_tensor": [[6.92, 0, -0.02], [0, 6.64, 0], [-0.02, 0, 6.67]], "born_charges_e": [{"site": "Cu1", "mean": 0.63, "tensor": [[0.65, 0.02, -0.05], [-0.07, 0.53, -0.02], [0.01, -0.06, 0.72]]}, {"site": "Cu2", "mean": 0.6, "tensor": [[0.61, -0.02, 0.08], [-0.01, 0.65, 0.02], [-0.07, -0.12, 0.54]]}, {"site": "Zn", "mean": 2.08, "tensor": [[2.14, -0.09, 0.1], [0.01, 2.17, 0.14], [-0.12, -0.07, 1.93]]}, {"site": "Si", "mean": 2.93, "tensor": [[3.07, -0.04, 0.01], [-0.06, 2.73, 0], [0.04, -0.02, 3.0]]}, {"site": "S1", "mean": -1.57, "tensor": [[-2.42, 0.21, -0.39], [0.13, -1.02, 0.18], [-0.3, 0.22, -1.28]]}, {"site": "S2", "mean": -1.58, "tensor": [[-1.84, -0.18, 0.44], [-0.25, -1.05, 0.46], [0.51, 0.46, -1.84]]}, {"site": "S3", "mean": -1.53, "tensor": [[-1.13, -0.26, 0.13], [-0.28, -2.24, -0.4], [0.17, -0.3, -1.22]]}, {"site": "S4", "mean": -1.57, "tensor": [[-1.09, 0, -0.32], [-0.01, -1.77, -0.54], [-0.25, -0.67, -1.84]]}], "infrared_active_frequencies_cm-1": [70, 73, 74, 80, 89, 91, 94, 99, 109, 114, 116, 119, 127, 128, 143, 176, 176, 196, 201, 212, 222, 251, 256, 261, 269, 283, 285, 288, 290, 291, 295, 314, 318, 323, 327, 336, 342, 385, 385, 486, 491, 495, 499, 504, 511], "permittivity_that_each_adds": [0.01, 0.0, 0.0, 0.0, 0.01, 0.0, 0.01, 0.02, 0.0, 0.04, 0.0, 0.0, 0.02, 0.03, 0.0, 0.0, 0.17, 0.25, 0.09, 0.07, 0.0, 0.0, 0.0, 0.0, 0.03, 0.04, 0.02, 0.04, 0.01, 0.04, 0.03, 0.01, 0.14, 0.06, 0.01, 0.07, 0.04, 0.0, 0.0, 0.18, 0.15, 0.19, 0.07, 0.09, 0.05], "other_optical_frequencies_cm-1": [], "highest_polar_longitudinal_frequency_cm-1": 530}, "structure": {"cell": {"a": 6.111, "b": 6.368, "c": 9.575, "beta": 129.64}, "sites": [["Cu", "2a", 0, 0.154, 0], ["Cu", "2a", 0.2452, 0.3287, 0.7503], ["Zn", "2a", 0.7465, 0.3254, 0.2463], ["Si", "2a", 0.5031, 0.1733, 0.4987], ["S", "2a", 0.1562, 0.1751, 0.503], ["S", "2a", 0.376, 0.3298, 0.2584], ["S", "2a", 0.6206, 0.1424, 0.9944], ["S", "2a", 0.8623, 0.3262, 0.7395]], "relaxed_in": "r²SCAN", "starting_structure": "a calculated one from the Materials Project"}, "ground_state": {"method": "r²SCAN", "program": "dft", "energy_above_hull_meV_per_atom": 0, "magnetic_order": "none"}, "notes_on_the_results": {"notes": ["Of the 2.01 that the ions add to the mean permittivity, 0.25 comes from the vibration at 196 cm⁻¹ (kinetic energy 42% S, 24% Zn, 17% Cu and 16% Si), 0.19 from that at 495 cm⁻¹ (59% Si and 41% S) and 0.18 from that at 486 cm⁻¹ (60% Si and 40% S). The lowest vibration that adds 0.1 or more is at 176 cm⁻¹ (39% S, 28% Cu, 17% Si and 15% Zn), and adds 0.17. The polar vibrations' mean frequency, weighted by what each adds and taken over inverse squares, is 263 cm⁻¹. That leaves out those under 119 cm⁻¹, which together add only 0.10.", "The lowest optical vibration's kinetic energy is 53% Cu, 25% Zn and 21% S, and the highest one's 63% Si and 37% S."]}, "run_times": {"this_property": ["r²SCAN DFPT Γ-point phonons, permittivity and Born charges with their ground state (16 atoms, 54 k-points, 360-point k-mesh for the field's response in a reduced basis): 14 min on 16 vCPUs (AMD EPYC)."]}}